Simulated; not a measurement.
{"conductor": "Rh (fcc)", "space_group": "Fm-3m (225)", "shape": "a free-standing (100) film", "atoms_in_the_bare_cut's_repeat": "Rh12", "nominal_thickness_nm_at_r²SCAN's_lattice": 2.28, "series": ["The (100) films of Rh (fcc)"], "about": "The ballistic conductance counts the channels that are open along the current, with the atoms at rest. It's the most that this perfect periodic structure could pass, with ideal contacts, and isn't a resistivity: a real line conducts far less once it's longer than a mean free path, and roughness can scatter its surface's states most.", "method": "Plane-wave PAW DFT in VASP, in r²SCAN, PBEsol, RPBE and PBEsol+SOC, at 450 eV, with the datasets Rh_pv, about 15 Å of vacuum and no dipole correction. The structure is r²SCAN's, and in PBEsol and RPBE it's scaled evenly to that method's own bulk volume, without being relaxed again. PBEsol+SOC adds spin–orbit coupling to PBEsol's converged potential, without further self-consistency. The self-consistent run, which gives the work function, has a Gaussian smearing of 0.06 eV, and k-points that span 60 Å or more. In its fixed potential we took the bands and their slopes at 1377 k-points in r²SCAN, on a mesh that is 3 times as fine near the Fermi level. Our own script then continued each level linearly across its cell of that mesh, found the chemical potential at 300 K, and averaged the number of open channels over the electrons' energies. The bulk's values are calculated likewise, along the same direction. The nominal thickness is that of a layer that holds the conductor's atoms at the bulk's mean volume for an atom. The excess energy is at 0 K, over as much of the bulk crystal as its atoms make. 1 fΩ m² is 10⁻¹⁵ Ω m², and one quantum is 77.5 µS.", "structure_found_by": "It's a flat cut through the crystal. It keeps r²SCAN's bulk lattice along its plane, in the shortest repeat. PBEsol relaxed all its atoms, both as cut and from a shaken start with no symmetry. The shaken one ended no lower, to within 5 meV, so r²SCAN then relaxed the other. Longer repeats and other packings weren't searched, so it needn't be the lowest form, and a real film might reconstruct or break up. r²SCAN's relaxation has 0.1 eV of smearing, and k-points that span 40 Å or more. With those it also tried a start with parallel moments and one with mixed signs. No moment of 0.1 μB stayed that lowers the cell by 3 meV, so the final runs start with no spin.", "tests": "Our sums gave free electrons' exact conductance within 1% in one, two and three dimensions, but they can miscount at a node or a small gap, usually upwards, unless the mesh there is very fine. Several metals' bulk conductances are within about 1% of those that a second code, our DFT code, gave by another method, and CoSi's and CuAl2's within 3%. A finer mesh moved most tested bulks' by at most about 1%. In seven films, of Cu, Ru, Mo, NiAl, MoP, CoSi and NbAs, a cutoff of 600 eV, 5 Å more vacuum, denser k-points or a finer mesh for the bands moved r²SCAN's conductance by at most 1.1%, its excess energy by 0.4% and its work function by 0.03 eV (0.7%). ", "lab_check": "The conductance hasn't been checked against measurements. The work functions missed our check, on 24 clean faces of ten elements, in films of 1.5 nm or more, against Derry, Kern and Worth's recommended values (as arXiv:1902.07811 quotes them). On average r²SCAN's were 0.28 eV (5.9%) off, PBEsol's 0.20 eV (4.2%) and RPBE's 0.41 eV (8.7%), mostly too low, where our mark was 5%. Their changes between faces were 38 to 43% off, against a mark of 35%, though about 89% had the right sign.", "results": {"r²SCAN": {"ballistic_conductance_along": {"[011]": {"in_quanta_of_2e2_over_h_per_nm_of_width": 53.2, "per_area_of_the_cross_section_per_fOhm_m2": 1.8, "the_bulk's_per_fOhm_m2": 2.31, "over_the_bulk's": 0.78, "quanta_with_the_chemical_potential_shifted_by_eV": {"-0.2": 51.8, "-0.1": 52.4, "+0.1": 53.3, "+0.2": 53.7}, "conductivity_over_the_bulk's_if_all_states_had_one_lifetime": 0.609}, "[001]": {"in_quanta_of_2e2_over_h_per_nm_of_width": 55.7, "per_area_of_the_cross_section_per_fOhm_m2": 1.89, "the_bulk's_per_fOhm_m2": 2.38, "over_the_bulk's": 0.795, "quanta_with_the_chemical_potential_shifted_by_eV": {"-0.2": 54.8, "-0.1": 55.2, "+0.1": 55.9, "+0.2": 56.1}, "conductivity_over_the_bulk's_if_all_states_had_one_lifetime": 0.609}}, "density_of_states_at_the_chemical_potential_per_eV_and_atom_of_the_conductor": 1.38, "the_bulk's_density_of_states": 1.23, "work_function_eV": 5.08, "excess_energy_eV_per_atom": 0.197, "excess_energy_per_nominal_surface_J_m2": 2.61}, "PBEsol": {"lengths_scaled_by": 0.9935, "ballistic_conductance_along": {"[011]": {"in_quanta_of_2e2_over_h_per_nm_of_width": 54.5, "per_area_of_the_cross_section_per_fOhm_m2": 1.86, "the_bulk's_per_fOhm_m2": 2.33, "over_the_bulk's": 0.8, "quanta_with_the_chemical_potential_shifted_by_eV": {"-0.2": 51.8, "-0.1": 52.6, "+0.1": 53.8, "+0.2": 54.7}, "conductivity_over_the_bulk's_if_all_states_had_one_lifetime": 0.623}, "[001]": {"in_quanta_of_2e2_over_h_per_nm_of_width": 57.1, "per_area_of_the_cross_section_per_fOhm_m2": 1.95, "the_bulk's_per_fOhm_m2": 2.39, "over_the_bulk's": 0.815, "quanta_with_the_chemical_potential_shifted_by_eV": {"-0.2": 54.8, "-0.1": 55.5, "+0.1": 56.6, "+0.2": 57.3}, "conductivity_over_the_bulk's_if_all_states_had_one_lifetime": 0.623}}, "density_of_states_at_the_chemical_potential_per_eV_and_atom_of_the_conductor": 1.42, "the_bulk's_density_of_states": 1.24, "work_function_eV": 5.21, "excess_energy_eV_per_atom": 0.208, "excess_energy_per_nominal_surface_J_m2": 2.8}, "RPBE": {"lengths_scaled_by": 1.0128, "ballistic_conductance_along": {"[011]": {"in_quanta_of_2e2_over_h_per_nm_of_width": 52.9, "per_area_of_the_cross_section_per_fOhm_m2": 1.77, "the_bulk's_per_fOhm_m2": 2.26, "over_the_bulk's": 0.784, "quanta_with_the_chemical_potential_shifted_by_eV": {"-0.2": 51.1, "-0.1": 51.6, "+0.1": 52.5, "+0.2": 53.4}, "conductivity_over_the_bulk's_if_all_states_had_one_lifetime": 0.606}, "[001]": {"in_quanta_of_2e2_over_h_per_nm_of_width": 55.5, "per_area_of_the_cross_section_per_fOhm_m2": 1.86, "the_bulk's_per_fOhm_m2": 2.33, "over_the_bulk's": 0.799, "quanta_with_the_chemical_potential_shifted_by_eV": {"-0.2": 54.1, "-0.1": 54.5, "+0.1": 55.3, "+0.2": 56.0}, "conductivity_over_the_bulk's_if_all_states_had_one_lifetime": 0.606}}, "density_of_states_at_the_chemical_potential_per_eV_and_atom_of_the_conductor": 1.57, "the_bulk's_density_of_states": 1.38, "work_function_eV": 4.89, "excess_energy_eV_per_atom": 0.163, "excess_energy_per_nominal_surface_J_m2": 2.11}, "PBEsol+SOC": {"lengths_scaled_by": 0.9935, "ballistic_conductance_along": {"[011]": {"in_quanta_of_2e2_over_h_per_nm_of_width": 50.0, "per_area_of_the_cross_section_per_fOhm_m2": 1.71, "the_bulk's_per_fOhm_m2": 2.28, "over_the_bulk's": 0.748, "quanta_with_the_chemical_potential_shifted_by_eV": {"-0.2": 48.8, "-0.1": 48.8, "+0.1": 50.4, "+0.2": 50.6}, "conductivity_over_the_bulk's_if_all_states_had_one_lifetime": 0.571}, "[001]": {"in_quanta_of_2e2_over_h_per_nm_of_width": 53.2, "per_area_of_the_cross_section_per_fOhm_m2": 1.82, "the_bulk's_per_fOhm_m2": 2.35, "over_the_bulk's": 0.775, "quanta_with_the_chemical_potential_shifted_by_eV": {"-0.2": 52.4, "-0.1": 52.3, "+0.1": 53.6, "+0.2": 53.4}, "conductivity_over_the_bulk's_if_all_states_had_one_lifetime": 0.571}}, "density_of_states_at_the_chemical_potential_per_eV_and_atom_of_the_conductor": 1.41, "the_bulk's_density_of_states": 1.24}}, "agreement_on_the_conductance_per_area": {"[011]": {"range_across_methods_as_percent_of_their_mean": 9, "it_is": "below the bulk's in every method"}, "[001]": {"range_across_methods_as_percent_of_their_mean": 7, "it_is": "below the bulk's in every method"}}, "inside_the_film": {"about": "In r²SCAN. The shares of the conductance along [011] weigh each state by its projections on the atoms' spheres, which favour d orbitals.", "layers": 12, "spacings_of_the_top_layers_in_the_bulk_and_here_A": [[1.902, 1.822], [1.902, 1.907], [1.902, 1.914]], "percent_of_the_conductance_by_layer_from_the_top": [["Rh", 9.6], ["Rh", 8.7], ["Rh", 7.3], ["Rh", 8.4], ["Rh", 8.4], ["Rh", 7.7], ["Rh", 7.7], ["Rh", 8.4], ["Rh", 8.4], ["Rh", 7.3], ["Rh", 8.7], ["Rh", 9.6]]}, "structure_in_r²SCAN": {"repeat_A": [[2.6902, 0.0, 0.0], [0.0, 2.6902, 0.0]], "currents'_directions": {"[011]": [1.0, 0.0, 0.0], "[001]": [0.707, 0.707, 0.0]}, "atoms_A": [["Rh", 1.345, 1.345, 7.555], ["Rh", 0.0, 0.0, 9.377], ["Rh", 1.345, 1.345, 11.283], ["Rh", 0.0, 0.0, 13.197], ["Rh", 1.345, 1.345, 15.096], ["Rh", 0.0, 0.0, 16.995], ["Rh", 1.345, 1.345, 18.905], ["Rh", 0.0, 0.0, 20.804], ["Rh", 1.345, 1.345, 22.703], ["Rh", 0.0, 0.0, 24.617], ["Rh", 1.345, 1.345, 26.523], ["Rh", 0.0, 0.0, 28.345]]}, "run_times": ["r²SCAN relaxation of a bulk crystal, in VASP, 2 runs (1 atoms): 15 to 30 s each on 16 vCPUs (AMD EPYC).", "r²SCAN bands of a bulk crystal, in VASP (1 atoms): 231 s on 16 vCPUs (Intel Xeon).", "PBEsol relaxation of a bulk crystal, in VASP, 2 runs (1 atoms): 5 to 12 s each on 16 vCPUs (AMD EPYC).", "PBEsol bands of a bulk crystal, in VASP (1 atoms): 99 s on 16 vCPUs (AMD EPYC).", "RPBE relaxation of a bulk crystal, in VASP, 2 runs (1 atoms): 14 to 16 s each on 16 vCPUs (AMD EPYC).", "RPBE bands of a bulk crystal, in VASP (1 atoms): 103 s on 16 vCPUs (AMD EPYC).", "PBEsol bands with spin–orbit coupling of a bulk crystal, in VASP (1 atoms): 323 s on 16 vCPUs (AMD EPYC).", "PBEsol relaxation of a film, in VASP, 2 runs (12 atoms): 362 to 1,137 s each on 16 vCPUs (AMD EPYC, Intel Xeon).", "r²SCAN relaxation of a film, in VASP (12 atoms): 733 s on 16 vCPUs (AMD EPYC).", "r²SCAN single point of a film, in VASP, 2 runs (12 atoms): 837 to 1,039 s each on 16 vCPUs (AMD EPYC, Intel Xeon).", "r²SCAN bands of a film, in VASP (12 atoms): 8,484 s on 16 vCPUs (AMD EPYC).", "r²SCAN single point of a bulk crystal, in VASP (1 atoms): 55 s on 16 vCPUs (AMD EPYC).", "PBEsol bands of a film, in VASP (12 atoms): 2,423 s on 16 vCPUs (AMD EPYC).", "PBEsol single point of a bulk crystal, in VASP (1 atoms): 31 s on 16 vCPUs (AMD EPYC).", "RPBE bands of a film, in VASP (12 atoms): 3,630 s on 16 vCPUs (AMD EPYC).", "RPBE single point of a bulk crystal, in VASP (1 atoms): 21 s on 16 vCPUs (AMD EPYC).", "PBEsol bands with spin–orbit coupling of a film, in VASP (12 atoms): 14,580 s on 16 vCPUs (AMD EPYC)."]}